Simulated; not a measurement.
{"material": "amorphous Tb₀.₈Sr₀.₂O₁.₄ on 4H-SiC", "family": "amorphous insulators on GaN and silicon carbide", "design": {"channel": "4H-SiC", "host": "Tb", "guest": "Sr", "share": 0.2, "nitrogen": 0}, "what": "one periodic stack of amorphous Tb₀.₈Sr₀.₂O₁.₄ and 4H-SiC(0001), with two interfaces", "formula": "Sr8Tb32C120H24O68Si120", "method": "Quenched from the melt with the learned potential PET-MAD, and partly relaxed in r²SCAN (our DFT code) with the channel's inner planes held. The barriers use this stack's line-up, HSE06 edges for the channel, and dielectric-dependent PBE0 edges for the vibrating glass. The channel is two mirrored halves, whose backs are capped with hydrogen and face each other across a gap.", "check_against_measurements": {"summary": "Barriers for holes were compared with 18 photoemission values from three groups, mostly of simple oxides on GaN. A change of insulator within one group's values was 0.63 eV off, against 1.03 eV for predicting no change, but among the metal oxides alone it was hardly better than predicting no change. Barriers for electrons failed the same check (1.6 eV off, no better than no change), and oxynitrides, the interface's own dipole and the other properties are unchecked.", "properties": {"barrier for holes": {"bar": "missed, with an error in a change of 0.63 eV, where 0.5 was allowed and predicting no change gives 1.03", "least_change_taken_as_resolved": "0.65 eV"}}, "failed": {"barrier for electrons": "an error in a change of 1.63 eV, against a bar of 0.50 and 1.60 for predicting no change"}}, "known_limit": "Against 12 measured cases on GaN and SiC, ten of this method's conduction edges were within about 0.8 eV, as often high as low. MgO's was about 3 eV too low, and that of an oxide of Al and Ti 1.5 eV too high. So a change in the barrier for electrons between insulators was no better than predicting none. Where our DFT code holds a lanthanide's 4f shell in the core, it uses pslibrary's PAW files with an added f projector. That projector was set by agreement with VASP, so a repeat in VASP isn't wholly independent.", "caveats": ["The learned potential treated Tb as Y. DFT has Tb with its 4f shell in the core, so the edges leave out any 4f levels.", "By our own rule, a cell is partly crystallised if its cations' strongest Bragg peak is over half a perfect crystal's. Glassy ones have 0.15 to 0.4 of it, and some lie between.", "The hybrid's gaps of these glasses can miss those of real films by about 2 eV either way. Silica's is 9.9 eV against a measured 8.9 (Afanas'ev and Stesmans, 2000), and MgO's barriers on GaN are 2.3 eV for holes and 0.1 for electrons, against a measured 1.2 and 2.8 (Supardan and colleagues, 2019)."], "quench_ps": 13.8, "partly_crystallised": false, "strongest_bragg_peak_of_the_cations": 0.445, "barriers_ev": {"electrons": -0.845, "holes": 2.885}, "r2scan_gap_at_one_k_point_ev": 1.307, "largest_force_left_ev_angstrom": 0.251, "structure_from_learned_potential": {"lattice_angstrom": [[9.228, 5.328, 0.0], [-9.228, 5.328, 0.0], [0.0, 0.0, 48.317]], "sites_fractional": [["Si", 0.0008, 0.5013, 0.5673], ["Si", 0.1627, 0.8313, 0.5678], ["Si", 0.9977, 0.0017, 0.5683], ["Si", 0.1674, 0.3365, 0.5683], ["Si", 0.335, 0.6718, 0.5679], ["Si", 0.3329, 0.1684, 0.5669], ["Si", 0.5004, 0.5011, 0.5671], ["Si", 0.6679, 0.8357, 0.566], ["Si", 0.4981, 0.0039, 0.5685], ["Si", 0.6684, 0.3357, 0.5689], ["Si", 0.8326, 0.6684, 0.5671], ["Si", 0.8327, 0.1677, 0.5659], ["C", 0.1667, 0.6678, 0.5544], ["C", 0.3304, 0.9997, 0.5548], ["C", 0.1657, 0.1689, 0.5549], ["C", 0.3339, 0.5023, 0.5547], ["C", 0.5007, 0.8376, 0.5544], ["C", 0.5009, 0.3347, 0.5546], ["C", 0.666, 0.6671, 0.554], ["C", 0.834, 0.0017, 0.5535], ["C", 0.6656, 0.1689, 0.5544], ["C", 0.8339, 0.5017, 0.5547], ["C", 0.9985, 0.8351, 0.5544], ["C", 0.0013, 0.3353, 0.5543], ["Si", 0.1666, 0.6669, 0.5153], ["Si", 0.3328, 0.9997, 0.5155], ["Si", 0.1663, 0.1671, 0.5155], ["Si", 0.3332, 0.5002, 0.5155], ["Si", 0.4999, 0.8343, 0.5154], ["Si", 0.5003, 0.3335, 0.5154], ["Si", 0.6664, 0.6665, 0.515], ["Si", 0.8337, 0.0002, 0.5149], ["Si", 0.6661, 0.1671, 0.5154], ["Si", 0.8333, 0.5, 0.5154], ["Si", 0.9998, 0.8337, 0.5154], ["Si", 0.0006, 0.3339, 0.5152], ["C", 0.1667, 0.5, 0.5022], ["C", 0.3333, 0.8333, 0.5022], ["C", 0.1667, 1.0, 0.5022], ["C", 0.3333, 0.3333, 0.5022], ["C", 0.5, 0.6667, 0.5022], ["C", 0.5, 0.1667, 0.5022], ["C", 0.6667, 0.5, 0.5022], ["C", 0.8333, 0.8333, 0.5022], ["C", 0.6667, 1.0, 0.5022], ["C", 0.8333, 0.3333, 0.5022], ["C", 0.0, 0.6667, 0.5022], ["C", 0.0, 0.1667, 0.5022], ["Si", 0.1667, 0.5, 0.463], ["Si", 0.3333, 0.8333, 0.463], ["Si", 0.1667, 1.0, 0.463], ["Si", 0.3333, 0.3333, 0.463], ["Si", 0.5, 0.6667, 0.463], ["Si", 0.5, 0.1667, 0.463], ["Si", 0.6667, 0.5, 0.463], ["Si", 0.8333, 0.8333, 0.463], ["Si", 0.6667, 1.0, 0.463], ["Si", 0.8333, 0.3333, 0.463], ["Si", 0.0, 0.6667, 0.463], ["Si", 0.0, 0.1667, 0.463], ["C", 0.1667, 0.6667, 0.4499], ["C", 0.3333, 0.0, 0.4499], ["C", 0.1667, 0.1667, 0.4499], ["C", 0.3333, 0.5, 0.4499], ["C", 0.5, 0.8333, 0.4499], ["C", 0.5, 0.3333, 0.4499], ["C", 0.6667, 0.6667, 0.4499], ["C", 0.8333, 0.0, 0.4499], ["C", 0.6667, 0.1667, 0.4499], ["C", 0.8333, 0.5, 0.4499], ["C", 0.0, 0.8333, 0.4499], ["C", 0.0, 0.3333, 0.4499], ["Si", 0.1667, 0.6667, 0.4108], ["Si", 0.3333, 0.0, 0.4108], ["Si", 0.1667, 0.1667, 0.4108], ["Si", 0.3333, 0.5, 0.4108], ["Si", 0.5, 0.8333, 0.4108], ["Si", 0.5, 0.3333, 0.4108], ["Si", 0.6667, 0.6667, 0.4108], ["Si", 0.8333, 0.0, 0.4108], ["Si", 0.6667, 0.1667, 0.4108], ["Si", 0.8333, 0.5, 0.4108], ["Si", 0.0, 0.8333, 0.4108], ["Si", 0.0, 0.3333, 0.4108], ["C", 1.0, 0.5, 0.3979], ["C", 0.1667, 0.8333, 0.3979], ["C", 0.0, 0.0, 0.3979], ["C", 0.1667, 0.3333, 0.3979], ["C", 0.3333, 0.6667, 0.3979], ["C", 0.3333, 0.1667, 0.3979], ["C", 0.5, 0.5, 0.3979], ["C", 0.6667, 0.8333, 0.3979], ["C", 0.5, 1.0, 0.3979], ["C", 0.6667, 0.3333, 0.3979], ["C", 0.8333, 0.6667, 0.3979], ["C", 0.8333, 0.1667, 0.3979], ["Si", 1.0, 0.5, 0.3587], ["Si", 0.1667, 0.8333, 0.3587], ["Si", 0.0, 0.0, 0.3587], ["Si", 0.1667, 0.3333, 0.3587], ["Si", 0.3333, 0.6667, 0.3587], ["Si", 0.3333, 0.1667, 0.3587], ["Si", 0.5, 0.5, 0.3587], ["Si", 0.6667, 0.8333, 0.3587], ["Si", 0.5, 1.0, 0.3587], ["Si", 0.6667, 0.3333, 0.3587], ["Si", 0.8333, 0.6667, 0.3587], ["Si", 0.8333, 0.1667, 0.3587], ["C", 0.1667, 0.6667, 0.3457], ["C", 0.3333, 0.0, 0.3457], ["C", 0.1667, 0.1667, 0.3457], ["C", 0.3333, 0.5, 0.3457], ["C", 0.5, 0.8333, 0.3457], ["C", 0.5, 0.3333, 0.3457], ["C", 0.6667, 0.6667, 0.3457], ["C", 0.8333, 0.0, 0.3457], ["C", 0.6667, 0.1667, 0.3457], ["C", 0.8333, 0.5, 0.3457], ["C", 0.0, 0.8333, 0.3457], ["C", 0.0, 0.3333, 0.3457], ["H", 0.1667, 0.6667, 0.3235], ["H", 0.3333, 0.0, 0.3235], ["H", 0.1667, 0.1667, 0.3235], ["H", 0.3333, 0.5, 0.3235], ["H", 0.5, 0.8333, 0.3235], ["H", 0.5, 0.3333, 0.3235], ["H", 0.6667, 0.6667, 0.3235], ["H", 0.8333, 0.0, 0.3235], ["H", 0.6667, 0.1667, 0.3235], ["H", 0.8333, 0.5, 0.3235], ["H", 0.0, 0.8333, 0.3235], ["H", 0.0, 0.3333, 0.3235], ["Si", 0.0042, 0.5058, 0.9995], ["Si", 0.1723, 0.8374, 0.9993], ["Si", 0.9994, 0.9993, 0.9991], ["Si", 0.1676, 0.3378, 0.9993], ["Si", 0.3328, 0.6689, 0.9995], ["Si", 0.337, 0.169, 0.0006], ["Si", 0.5002, 0.5027, 0.0001], ["Si", 0.6663, 0.8321, 0.0002], ["Si", 0.5065, 0.9997, 0.0001], ["Si", 0.6721, 0.3329, 0.0], ["Si", 0.8306, 0.6653, 0.9999], ["Si", 0.8362, 0.1682, 0.9996], ["C", 0.1687, 0.6706, 0.013], ["C", 0.3382, 0.0029, 0.0128], ["C", 0.1672, 0.1675, 0.012], ["C", 0.3336, 0.5016, 0.0128], ["C", 0.5011, 0.8325, 0.0134], ["C", 0.5038, 0.3358, 0.0123], ["C", 0.6666, 0.667, 0.0134], ["C", 0.8344, 0.0002, 0.0125], ["C", 0.6703, 0.1673, 0.0133], ["C", 0.835, 0.5014, 0.013], ["C", 0.0011, 0.8337, 0.0119], ["C", 0.0013, 0.336, 0.0126], ["Si", 0.167, 0.6674, 0.0519], ["Si", 0.3341, 0.0002, 0.052], ["Si", 0.1664, 0.1667, 0.0517], ["Si", 0.3332, 0.5003, 0.0519], ["Si", 0.5, 0.833, 0.0521], ["Si", 0.5008, 0.3339, 0.0519], ["Si", 0.6665, 0.6667, 0.0522], ["Si", 0.8336, 0.0001, 0.0518], ["Si", 0.6675, 0.1668, 0.0521], ["Si", 0.8337, 0.5002, 0.052], ["Si", 0.0002, 0.8334, 0.0516], ["Si", 0.0002, 0.3339, 0.0518], ["C", 0.1667, 0.5, 0.065], ["C", 0.3333, 0.8333, 0.065], ["C", 0.1667, 1.0, 0.065], ["C", 0.3333, 0.3333, 0.065], ["C", 0.5, 0.6667, 0.065], ["C", 0.5, 0.1667, 0.065], ["C", 0.6667, 0.5, 0.065], ["C", 0.8333, 0.8333, 0.065], ["C", 0.6667, 1.0, 0.065], ["C", 0.8333, 0.3333, 0.065], ["C", 0.0, 0.6667, 0.065], ["C", 0.0, 0.1667, 0.065], ["Si", 0.1667, 0.5, 0.1042], ["Si", 0.3333, 0.8333, 0.1042], ["Si", 0.1667, 1.0, 0.1042], ["Si", 0.3333, 0.3333, 0.1042], ["Si", 0.5, 0.6667, 0.1042], ["Si", 0.5, 0.1667, 0.1042], ["Si", 0.6667, 0.5, 0.1042], ["Si", 0.8333, 0.8333, 0.1042], ["Si", 0.6667, 1.0, 0.1042], ["Si", 0.8333, 0.3333, 0.1042], ["Si", 0.0, 0.6667, 0.1042], ["Si", 0.0, 0.1667, 0.1042], ["C", 0.1667, 0.6667, 0.1173], ["C", 0.3333, 0.0, 0.1173], ["C", 0.1667, 0.1667, 0.1173], ["C", 0.3333, 0.5, 0.1173], ["C", 0.5, 0.8333, 0.1173], ["C", 0.5, 0.3333, 0.1173], ["C", 0.6667, 0.6667, 0.1173], ["C", 0.8333, 0.0, 0.1173], ["C", 0.6667, 0.1667, 0.1173], ["C", 0.8333, 0.5, 0.1173], ["C", 0.0, 0.8333, 0.1173], ["C", 0.0, 0.3333, 0.1173], ["Si", 0.1667, 0.6667, 0.1563], ["Si", 0.3333, 0.0, 0.1563], ["Si", 0.1667, 0.1667, 0.1563], ["Si", 0.3333, 0.5, 0.1563], ["Si", 0.5, 0.8333, 0.1563], ["Si", 0.5, 0.3333, 0.1563], ["Si", 0.6667, 0.6667, 0.1563], ["Si", 0.8333, 0.0, 0.1563], ["Si", 0.6667, 0.1667, 0.1563], ["Si", 0.8333, 0.5, 0.1563], ["Si", 0.0, 0.8333, 0.1563], ["Si", 0.0, 0.3333, 0.1563], ["C", 1.0, 0.5, 0.1693], ["C", 0.1667, 0.8333, 0.1693], ["C", 0.0, 0.0, 0.1693], ["C", 0.1667, 0.3333, 0.1693], ["C", 0.3333, 0.6667, 0.1693], ["C", 0.3333, 0.1667, 0.1693], ["C", 0.5, 0.5, 0.1693], ["C", 0.6667, 0.8333, 0.1693], ["C", 0.5, 1.0, 0.1693], ["C", 0.6667, 0.3333, 0.1693], ["C", 0.8333, 0.6667, 0.1693], ["C", 0.8333, 0.1667, 0.1693], ["Si", 1.0, 0.5, 0.2084], ["Si", 0.1667, 0.8333, 0.2084], ["Si", 0.0, 0.0, 0.2084], ["Si", 0.1667, 0.3333, 0.2084], ["Si", 0.3333, 0.6667, 0.2084], ["Si", 0.3333, 0.1667, 0.2084], ["Si", 0.5, 0.5, 0.2084], ["Si", 0.6667, 0.8333, 0.2084], ["Si", 0.5, 1.0, 0.2084], ["Si", 0.6667, 0.3333, 0.2084], ["Si", 0.8333, 0.6667, 0.2084], ["Si", 0.8333, 0.1667, 0.2084], ["C", 0.1667, 0.6667, 0.2215], ["C", 0.3333, 0.0, 0.2215], ["C", 0.1667, 0.1667, 0.2215], ["C", 0.3333, 0.5, 0.2215], ["C", 0.5, 0.8333, 0.2215], ["C", 0.5, 0.3333, 0.2215], ["C", 0.6667, 0.6667, 0.2215], ["C", 0.8333, 0.0, 0.2215], ["C", 0.6667, 0.1667, 0.2215], ["C", 0.8333, 0.5, 0.2215], ["C", 0.0, 0.8333, 0.2215], ["C", 0.0, 0.3333, 0.2215], ["H", 0.1667, 0.6667, 0.2436], ["H", 0.3333, 0.0, 0.2436], ["H", 0.1667, 0.1667, 0.2436], ["H", 0.3333, 0.5, 0.2436], ["H", 0.5, 0.8333, 0.2436], ["H", 0.5, 0.3333, 0.2436], ["H", 0.6667, 0.6667, 0.2436], ["H", 0.8333, 0.0, 0.2436], ["H", 0.6667, 0.1667, 0.2436], ["H", 0.8333, 0.5, 0.2436], ["H", 0.0, 0.8333, 0.2436], ["H", 0.0, 0.3333, 0.2436], ["O", 0.1856, 0.2302, 0.8959], ["Tb", 0.4991, 0.3036, 0.6317], ["O", 0.6109, 0.8599, 0.909], ["Tb", 0.1713, 0.1786, 0.9414], ["O", 0.1689, 0.3464, 0.6027], ["O", 0.9442, 0.0367, 0.7805], ["O", 0.677, 0.0383, 0.8025], ["Tb", 0.6079, 0.4958, 0.6938], ["O", 0.4991, 0.0123, 0.6022], ["Tb", 0.8041, 0.9899, 0.9349], ["O", 0.1772, 0.5719, 0.7563], ["O", 0.1043, 0.8292, 0.6609], ["O", 0.3275, 0.7869, 0.6979], ["O", 0.5148, 0.5289, 0.9064], ["Tb", 0.9787, 0.3246, 0.6299], ["O", 0.8771, 0.1969, 0.9066], ["O", 0.8283, 0.6691, 0.6013], ["O", 0.2974, 0.1234, 0.853], ["Tb", 0.42, 0.3151, 0.8832], ["Tb", 0.1125, 0.0252, 0.7569], ["O", 0.8513, 0.5392, 0.9179], ["O", 0.8463, 0.2747, 0.845], ["O", 0.0315, 0.6869, 0.7194], ["Sr", 0.1917, 0.2523, 0.6918], ["O", 0.8684, 0.2871, 0.7707], ["O", 0.1768, 0.4365, 0.6618], ["Sr", 0.6661, 0.0408, 0.8717], ["O", 0.8335, 0.1645, 0.5996], ["Tb", 0.8254, 0.9422, 0.819], ["Tb", 0.6394, 0.4642, 0.9378], ["O", 0.9994, 0.4991, 0.6014], ["O", 0.3355, 0.0586, 0.7299], ["O", 0.5712, 0.7966, 0.6521], ["O", 0.8179, 0.659, 0.966], ["O", 0.2929, 0.1415, 0.6606], ["O", 0.5541, 0.6517, 0.7935], ["Tb", 0.0969, 0.0064, 0.8786], ["Tb", 0.6823, 0.5622, 0.8103], ["Sr", 0.7531, 0.0485, 0.7517], ["O", 0.8011, 0.6588, 0.6633], ["O", 0.6825, 0.3298, 0.9658], ["Tb", 0.489, 0.823, 0.8012], ["O", 0.4121, 0.3845, 0.7203], ["Sr", 0.0715, 0.723, 0.8141], ["O", 0.9321, 0.0477, 0.8571], ["O", 0.9949, 0.999, 0.9642], ["O", 0.1941, 0.9715, 0.9149], ["O", 0.2007, 0.3517, 0.8332], ["Tb", 0.3907, 0.0395, 0.9394], ["Tb", 0.3474, 0.2647, 0.8178], ["O", 0.3328, 0.6712, 0.9661], ["Tb", 0.9701, 0.6441, 0.6306], ["Tb", 0.0194, 0.27, 0.8664], ["O", 0.3327, 0.1685, 0.6011], ["Tb", 0.7449, 0.2742, 0.8062], ["O", 0.8552, 0.5221, 0.7937], ["O", 0.4829, 0.84, 0.7552], ["O", 0.8148, 0.1532, 0.6559], ["O", 0.6955, 0.3997, 0.7274], ["Tb", 0.9585, 0.8058, 0.6944], ["O", 0.6774, 0.8388, 0.5997], ["O", 0.6675, 0.3403, 0.6026], ["Sr", 0.7152, 0.7254, 0.8784], ["O", 0.6377, 0.7016, 0.713], ["Tb", 0.4782, 0.2709, 0.7491], ["O", 0.6641, 0.8271, 0.9661], ["Tb", 0.1132, 0.5681, 0.6891], ["O", 0.3395, 0.1726, 0.9659], ["O", 0.8382, 0.1672, 0.9655], ["O", 0.5031, 0.502, 0.6016], ["Tb", 0.8697, 0.3526, 0.9381], ["O", 0.8564, 0.7562, 0.8318], ["Sr", 0.1054, 0.3445, 0.7847], ["O", 0.575, 0.2677, 0.6727], ["O", 0.9353, 0.4699, 0.6591], ["O", 0.5169, 0.998, 0.9667], ["O", 0.6114, 0.053, 0.7039], ["O", 0.1469, 0.8215, 0.6017], ["Tb", 0.3366, 0.5237, 0.6288], ["O", 0.2902, 0.7165, 0.8237], ["Tb", 0.4854, 0.6758, 0.939], ["Tb", 0.9191, 0.4873, 0.7484], ["O", 0.5533, 0.3113, 0.7948], ["O", 0.5202, 0.4502, 0.8448], ["O", 0.2736, 0.2437, 0.7739], ["O", 0.1831, 0.8516, 0.9655], ["O", 0.9078, 0.8791, 0.9095], ["Tb", 0.6593, 0.9969, 0.6255], ["O", 0.1579, 0.869, 0.775], ["O", 0.0069, 0.5136, 0.966], ["O", 0.0291, 0.0126, 0.7147], ["O", 0.339, 0.6761, 0.6013], ["O", 0.5175, 0.2437, 0.9132], ["Tb", 0.5517, 0.8307, 0.6949], ["O", 0.4947, 0.4851, 0.6544], ["O", 0.1674, 0.337, 0.9654], ["O", 0.6116, 0.8256, 0.8434], ["Sr", 0.4375, 0.5902, 0.7487], ["Tb", 0.6732, 0.6823, 0.6304], ["Tb", 0.3933, 0.0445, 0.6882], ["O", 0.9696, 0.3798, 0.7131], ["Tb", 0.996, 0.7632, 0.9366], ["O", 0.5037, 0.5109, 0.966], ["Tb", 0.7711, 0.2703, 0.6876], ["Tb", 0.1625, 0.0002, 0.6267], ["O", 0.9991, 0.0032, 0.6021], ["Tb", 0.2637, 0.8025, 0.7439], ["Sr", 0.3822, 0.5936, 0.849]]}, "structure_after_r2scan": {"lattice_angstrom": [[9.228, 5.328, 0.0], [-9.228, 5.328, 0.0], [0.0, 0.0, 48.317]], "sites_fractional": [["Si", 0.9998, 0.4993, 0.5671], ["Si", 0.1624, 0.8301, 0.5677], ["Si", 0.9958, 0.0004, 0.5678], ["Si", 0.166, 0.3341, 0.568], ["Si", 0.3341, 0.6699, 0.5682], ["Si", 0.3309, 0.1659, 0.5666], ["Si", 0.4996, 0.4989, 0.5667], ["Si", 0.6667, 0.8342, 0.566], ["Si", 0.4974, 0.0035, 0.5684], ["Si", 0.6688, 0.3351, 0.5683], ["Si", 0.8331, 0.6674, 0.5667], ["Si", 0.83, 0.1649, 0.566], ["C", 0.1662, 0.6664, 0.5546], ["C", 0.3296, 0.9983, 0.5548], ["C", 0.1647, 0.1673, 0.5548], ["C", 0.3329, 0.5009, 0.5549], ["C", 0.4996, 0.8363, 0.5548], ["C", 0.4997, 0.3323, 0.5546], ["C", 0.6657, 0.666, 0.5541], ["C", 0.8323, 1.0, 0.5535], ["C", 0.6646, 0.1678, 0.5543], ["C", 0.8338, 0.501, 0.5544], ["C", 0.9986, 0.8344, 0.5544], ["C", 0.9994, 0.3328, 0.5544], ["Si", 0.1666, 0.6667, 0.5154], ["Si", 0.3326, 0.9993, 0.5154], ["Si", 0.1661, 0.1668, 0.5154], ["Si", 0.3331, 0.5001, 0.5154], ["Si", 0.4997, 0.8341, 0.5155], ["Si", 0.5, 0.3329, 0.5153], ["Si", 0.6665, 0.6664, 0.515], ["Si", 0.8333, 0.9999, 0.5148], ["Si", 0.6659, 0.1667, 0.5153], ["Si", 0.8333, 0.4999, 0.5153], ["Si", 0.9999, 0.8336, 0.5153], ["Si", 0.0001, 0.3333, 0.5152], ["C", 0.1667, 0.5, 0.5022], ["C", 0.3333, 0.8333, 0.5022], ["C", 0.1667, 1.0, 0.5022], ["C", 0.3333, 0.3333, 0.5022], ["C", 0.5, 0.6667, 0.5022], ["C", 0.5, 0.1667, 0.5022], ["C", 0.6667, 0.5, 0.5022], ["C", 0.8333, 0.8333, 0.5022], ["C", 0.6667, 1.0, 0.5022], ["C", 0.8333, 0.3333, 0.5022], ["C", 0.0, 0.6667, 0.5022], ["C", 0.0, 0.1667, 0.5022], ["Si", 0.1667, 0.5, 0.463], ["Si", 0.3333, 0.8333, 0.463], ["Si", 0.1667, 1.0, 0.463], ["Si", 0.3333, 0.3333, 0.463], ["Si", 0.5, 0.6667, 0.463], ["Si", 0.5, 0.1667, 0.463], ["Si", 0.6667, 0.5, 0.463], ["Si", 0.8333, 0.8333, 0.463], ["Si", 0.6667, 1.0, 0.463], ["Si", 0.8333, 0.3333, 0.463], ["Si", 0.0, 0.6667, 0.463], ["Si", 0.0, 0.1667, 0.463], ["C", 0.1667, 0.6667, 0.4499], ["C", 0.3333, 0.0, 0.4499], ["C", 0.1667, 0.1667, 0.4499], ["C", 0.3333, 0.5, 0.4499], ["C", 0.5, 0.8333, 0.4499], ["C", 0.5, 0.3333, 0.4499], ["C", 0.6667, 0.6667, 0.4499], ["C", 0.8333, 0.0, 0.4499], ["C", 0.6667, 0.1667, 0.4499], ["C", 0.8333, 0.5, 0.4499], ["C", 0.0, 0.8333, 0.4499], ["C", 0.0, 0.3333, 0.4499], ["Si", 0.1667, 0.6667, 0.4108], ["Si", 0.3333, 0.0, 0.4108], ["Si", 0.1667, 0.1667, 0.4108], ["Si", 0.3333, 0.5, 0.4108], ["Si", 0.5, 0.8333, 0.4108], ["Si", 0.5, 0.3333, 0.4108], ["Si", 0.6667, 0.6667, 0.4108], ["Si", 0.8333, 0.0, 0.4108], ["Si", 0.6667, 0.1667, 0.4108], ["Si", 0.8333, 0.5, 0.4108], ["Si", 0.0, 0.8333, 0.4108], ["Si", 0.0, 0.3333, 0.4108], ["C", 1.0, 0.5, 0.3979], ["C", 0.1667, 0.8333, 0.3979], ["C", 0.0, 0.0, 0.3979], ["C", 0.1667, 0.3333, 0.3979], ["C", 0.3333, 0.6667, 0.3979], ["C", 0.3333, 0.1667, 0.3979], ["C", 0.5, 0.5, 0.3979], ["C", 0.6667, 0.8333, 0.3979], ["C", 0.5, 1.0, 0.3979], ["C", 0.6667, 0.3333, 0.3979], ["C", 0.8333, 0.6667, 0.3979], ["C", 0.8333, 0.1667, 0.3979], ["Si", 1.0, 0.5, 0.3587], ["Si", 0.1667, 0.8333, 0.3587], ["Si", 0.0, 0.0, 0.3587], ["Si", 0.1667, 0.3333, 0.3587], ["Si", 0.3333, 0.6667, 0.3587], ["Si", 0.3333, 0.1667, 0.3587], ["Si", 0.5, 0.5, 0.3587], ["Si", 0.6667, 0.8333, 0.3587], ["Si", 0.5, 1.0, 0.3587], ["Si", 0.6667, 0.3333, 0.3587], ["Si", 0.8333, 0.6667, 0.3587], ["Si", 0.8333, 0.1667, 0.3587], ["C", 0.1667, 0.6667, 0.3457], ["C", 0.3333, 0.0, 0.3457], ["C", 0.1667, 0.1667, 0.3457], ["C", 0.3333, 0.5, 0.3457], ["C", 0.5, 0.8333, 0.3457], ["C", 0.5, 0.3333, 0.3457], ["C", 0.6667, 0.6667, 0.3457], ["C", 0.8333, 0.0, 0.3457], ["C", 0.6667, 0.1667, 0.3457], ["C", 0.8333, 0.5, 0.3457], ["C", 0.0, 0.8333, 0.3457], ["C", 0.0, 0.3333, 0.3457], ["H", 0.1667, 0.6667, 0.3235], ["H", 0.3333, 0.0, 0.3235], ["H", 0.1667, 0.1667, 0.3235], ["H", 0.3333, 0.5, 0.3235], ["H", 0.5, 0.8333, 0.3235], ["H", 0.5, 0.3333, 0.3235], ["H", 0.6667, 0.6667, 0.3235], ["H", 0.8333, 0.0, 0.3235], ["H", 0.6667, 0.1667, 0.3235], ["H", 0.8333, 0.5, 0.3235], ["H", 0.0, 0.8333, 0.3235], ["H", 0.0, 0.3333, 0.3235], ["Si", 0.0017, 0.5054, 0.999], ["Si", 0.1691, 0.8363, 0.9999], ["Si", 0.9982, 0.9986, 0.9995], ["Si", 0.1661, 0.3394, 0.9996], ["Si", 0.3314, 0.6689, 0.9995], ["Si", 0.336, 0.1675, 0.0004], ["Si", 0.4984, 0.5009, 0.0005], ["Si", 0.6645, 0.8304, 0.0006], ["Si", 0.505, 0.9982, 0.9999], ["Si", 0.6713, 0.3303, 0.0005], ["Si", 0.8276, 0.6628, 0.9996], ["Si", 0.8337, 0.1646, 0.9998], ["C", 0.1666, 0.669, 0.0128], ["C", 0.3367, 0.0017, 0.0127], ["C", 0.1669, 0.1683, 0.0117], ["C", 0.3326, 0.5016, 0.0129], ["C", 0.4997, 0.8316, 0.0134], ["C", 0.5027, 0.3341, 0.0122], ["C", 0.665, 0.6655, 0.0135], ["C", 0.833, 0.9984, 0.0127], ["C", 0.6687, 0.1648, 0.0134], ["C", 0.8337, 0.5003, 0.0129], ["C", 0.9983, 0.8321, 0.012], ["C", 0.9989, 0.3354, 0.0123], ["Si", 0.1665, 0.6669, 0.0519], ["Si", 0.3341, 0.0002, 0.052], ["Si", 0.1665, 0.1669, 0.0517], ["Si", 0.3331, 0.5005, 0.052], ["Si", 0.4998, 0.8328, 0.0521], ["Si", 0.5007, 0.3335, 0.0519], ["Si", 0.6663, 0.6664, 0.0522], ["Si", 0.8331, 0.9996, 0.052], ["Si", 0.6672, 0.1662, 0.0522], ["Si", 0.8336, 0.5001, 0.0519], ["Si", 0.9993, 0.8327, 0.0516], ["Si", 0.9996, 0.334, 0.0517], ["C", 0.1667, 0.5, 0.065], ["C", 0.3333, 0.8333, 0.065], ["C", 0.1667, 1.0, 0.065], ["C", 0.3333, 0.3333, 0.065], ["C", 0.5, 0.6667, 0.065], ["C", 0.5, 0.1667, 0.065], ["C", 0.6667, 0.5, 0.065], ["C", 0.8333, 0.8333, 0.065], ["C", 0.6667, 1.0, 0.065], ["C", 0.8333, 0.3333, 0.065], ["C", 0.0, 0.6667, 0.065], ["C", 0.0, 0.1667, 0.065], ["Si", 0.1667, 0.5, 0.1042], ["Si", 0.3333, 0.8333, 0.1042], ["Si", 0.1667, 1.0, 0.1042], ["Si", 0.3333, 0.3333, 0.1042], ["Si", 0.5, 0.6667, 0.1042], ["Si", 0.5, 0.1667, 0.1042], ["Si", 0.6667, 0.5, 0.1042], ["Si", 0.8333, 0.8333, 0.1042], ["Si", 0.6667, 1.0, 0.1042], ["Si", 0.8333, 0.3333, 0.1042], ["Si", 0.0, 0.6667, 0.1042], ["Si", 0.0, 0.1667, 0.1042], ["C", 0.1667, 0.6667, 0.1173], ["C", 0.3333, 0.0, 0.1173], ["C", 0.1667, 0.1667, 0.1173], ["C", 0.3333, 0.5, 0.1173], ["C", 0.5, 0.8333, 0.1173], ["C", 0.5, 0.3333, 0.1173], ["C", 0.6667, 0.6667, 0.1173], ["C", 0.8333, 0.0, 0.1173], ["C", 0.6667, 0.1667, 0.1173], ["C", 0.8333, 0.5, 0.1173], ["C", 0.0, 0.8333, 0.1173], ["C", 0.0, 0.3333, 0.1173], ["Si", 0.1667, 0.6667, 0.1563], ["Si", 0.3333, 0.0, 0.1563], ["Si", 0.1667, 0.1667, 0.1563], ["Si", 0.3333, 0.5, 0.1563], ["Si", 0.5, 0.8333, 0.1563], ["Si", 0.5, 0.3333, 0.1563], ["Si", 0.6667, 0.6667, 0.1563], ["Si", 0.8333, 0.0, 0.1563], ["Si", 0.6667, 0.1667, 0.1563], ["Si", 0.8333, 0.5, 0.1563], ["Si", 0.0, 0.8333, 0.1563], ["Si", 0.0, 0.3333, 0.1563], ["C", 1.0, 0.5, 0.1693], ["C", 0.1667, 0.8333, 0.1693], ["C", 0.0, 0.0, 0.1693], ["C", 0.1667, 0.3333, 0.1693], ["C", 0.3333, 0.6667, 0.1693], ["C", 0.3333, 0.1667, 0.1693], ["C", 0.5, 0.5, 0.1693], ["C", 0.6667, 0.8333, 0.1693], ["C", 0.5, 1.0, 0.1693], ["C", 0.6667, 0.3333, 0.1693], ["C", 0.8333, 0.6667, 0.1693], ["C", 0.8333, 0.1667, 0.1693], ["Si", 1.0, 0.5, 0.2084], ["Si", 0.1667, 0.8333, 0.2084], ["Si", 0.0, 0.0, 0.2084], ["Si", 0.1667, 0.3333, 0.2084], ["Si", 0.3333, 0.6667, 0.2084], ["Si", 0.3333, 0.1667, 0.2084], ["Si", 0.5, 0.5, 0.2084], ["Si", 0.6667, 0.8333, 0.2084], ["Si", 0.5, 1.0, 0.2084], ["Si", 0.6667, 0.3333, 0.2084], ["Si", 0.8333, 0.6667, 0.2084], ["Si", 0.8333, 0.1667, 0.2084], ["C", 0.1667, 0.6667, 0.2215], ["C", 0.3333, 0.0, 0.2215], ["C", 0.1667, 0.1667, 0.2215], ["C", 0.3333, 0.5, 0.2215], ["C", 0.5, 0.8333, 0.2215], ["C", 0.5, 0.3333, 0.2215], ["C", 0.6667, 0.6667, 0.2215], ["C", 0.8333, 0.0, 0.2215], ["C", 0.6667, 0.1667, 0.2215], ["C", 0.8333, 0.5, 0.2215], ["C", 0.0, 0.8333, 0.2215], ["C", 0.0, 0.3333, 0.2215], ["H", 0.1667, 0.6667, 0.2436], ["H", 0.3333, 0.0, 0.2436], ["H", 0.1667, 0.1667, 0.2436], ["H", 0.3333, 0.5, 0.2436], ["H", 0.5, 0.8333, 0.2436], ["H", 0.5, 0.3333, 0.2436], ["H", 0.6667, 0.6667, 0.2436], ["H", 0.8333, 0.0, 0.2436], ["H", 0.6667, 0.1667, 0.2436], ["H", 0.8333, 0.5, 0.2436], ["H", 0.0, 0.8333, 0.2436], ["H", 0.0, 0.3333, 0.2436], ["O", 0.1829, 0.1906, 0.8966], ["Tb", 0.5007, 0.2842, 0.6309], ["O", 0.6178, 0.8413, 0.9081], ["Tb", 0.1708, 0.1862, 0.9433], ["O", 0.1672, 0.3413, 0.6026], ["O", 0.9614, 0.0248, 0.7834], ["O", 0.6738, 0.005, 0.8058], ["Tb", 0.6198, 0.4823, 0.6923], ["O", 0.4977, 0.0148, 0.6023], ["Tb", 0.8099, 0.9761, 0.9351], ["O", 0.1534, 0.5629, 0.766], ["O", 0.1208, 0.8216, 0.6642], ["O", 0.3287, 0.767, 0.6994], ["O", 0.4939, 0.5049, 0.9053], ["Tb", 0.9764, 0.3159, 0.6294], ["O", 0.8888, 0.1837, 0.9073], ["O", 0.832, 0.668, 0.6011], ["O", 0.2991, 0.0975, 0.8525], ["Tb", 0.4144, 0.2865, 0.8828], ["Tb", 0.1248, 0.014, 0.7579], ["O", 0.8308, 0.5141, 0.9164], ["O", 0.8587, 0.2531, 0.8432], ["O", 0.0326, 0.6748, 0.7215], ["Sr", 0.1858, 0.2477, 0.6931], ["O", 0.8621, 0.2517, 0.7697], ["O", 0.1765, 0.4301, 0.6616], ["Sr", 0.6714, 0.0058, 0.8691], ["O", 0.8251, 0.1576, 0.5997], ["Tb", 0.8282, 0.8969, 0.8188], ["Tb", 0.6239, 0.4421, 0.9387], ["O", 0.9987, 0.4949, 0.6013], ["O", 0.3318, 0.0349, 0.7286], ["O", 0.5646, 0.7829, 0.6527], ["O", 0.8113, 0.6503, 0.9657], ["O", 0.2762, 0.1316, 0.662], ["O", 0.634, 0.6791, 0.7912], ["Tb", 0.0974, 0.9662, 0.8787], ["Tb", 0.6988, 0.5394, 0.8125], ["Sr", 0.7594, 0.0096, 0.7529], ["O", 0.81, 0.6595, 0.6624], ["O", 0.6834, 0.3224, 0.9664], ["Tb", 0.4956, 0.7869, 0.8034], ["O", 0.4251, 0.3729, 0.7195], ["Sr", 0.09, 0.6848, 0.8122], ["O", 0.9226, 0.0122, 0.8578], ["O", 0.9967, 0.0023, 0.9648], ["O", 0.1932, 0.8925, 0.9091], ["O", 0.2107, 0.3298, 0.8355], ["Tb", 0.371, 0.0124, 0.9397], ["Tb", 0.3517, 0.2413, 0.8177], ["O", 0.3298, 0.6724, 0.9659], ["Tb", 0.9726, 0.6396, 0.63], ["Tb", 0.0214, 0.2368, 0.867], ["O", 0.3259, 0.1619, 0.6011], ["Tb", 0.7422, 0.2428, 0.8056], ["O", 0.8581, 0.4905, 0.7942], ["O", 0.4799, 0.7986, 0.7565], ["O", 0.8234, 0.1372, 0.6565], ["O", 0.6986, 0.3749, 0.7247], ["Tb", 0.9554, 0.7939, 0.6964], ["O", 0.674, 0.8354, 0.5999], ["O", 0.6727, 0.3423, 0.6021], ["Sr", 0.7248, 0.6972, 0.881], ["O", 0.6609, 0.688, 0.7131], ["Tb", 0.4837, 0.2469, 0.7471], ["O", 0.6613, 0.8217, 0.9664], ["Tb", 0.1097, 0.5618, 0.6873], ["O", 0.3381, 0.1688, 0.9655], ["O", 0.8357, 0.1581, 0.9657], ["O", 0.5032, 0.4968, 0.6012], ["Tb", 0.864, 0.337, 0.9384], ["O", 0.8764, 0.7272, 0.8352], ["Sr", 0.1004, 0.3198, 0.7882], ["O", 0.5627, 0.2104, 0.6699], ["O", 0.9248, 0.4564, 0.659], ["O", 0.5148, 0.9944, 0.9664], ["O", 0.6403, 0.0305, 0.7092], ["O", 0.1474, 0.8208, 0.602], ["Tb", 0.3378, 0.5154, 0.6284], ["O", 0.3032, 0.6855, 0.8281], ["Tb", 0.483, 0.6682, 0.9399], ["Tb", 0.922, 0.464, 0.749], ["O", 0.5561, 0.2889, 0.7934], ["O", 0.5228, 0.4248, 0.8441], ["O", 0.2822, 0.2379, 0.7726], ["O", 0.1764, 0.8501, 0.9661], ["O", 0.9157, 0.8605, 0.9114], ["Tb", 0.6525, 0.989, 0.6263], ["O", 0.1848, 0.8699, 0.778], ["O", 0.001, 0.5158, 0.9649], ["O", 0.0264, 0.0016, 0.7169], ["O", 0.3374, 0.6717, 0.6018], ["O", 0.5053, 0.2219, 0.9146], ["Tb", 0.5543, 0.8114, 0.6962], ["O", 0.5028, 0.4694, 0.6541], ["O", 0.1647, 0.3468, 0.9655], ["O", 0.6127, 0.7795, 0.8443], ["Sr", 0.484, 0.577, 0.7505], ["Tb", 0.6723, 0.6745, 0.6295], ["Tb", 0.3577, 0.006, 0.685], ["O", 0.9867, 0.3727, 0.7129], ["Tb", 0.9945, 0.7282, 0.9365], ["O", 0.4971, 0.5039, 0.9663], ["Tb", 0.7696, 0.2418, 0.6892], ["Tb", 0.154, 0.997, 0.6262], ["O", 0.9938, 0.002, 0.6017], ["Tb", 0.2663, 0.7815, 0.7457], ["Sr", 0.3845, 0.5683, 0.8573]]}, "definitions": "The barrier for holes is the channel's valence edge less the insulator's, and that for electrons is the insulator's conduction edge less the channel's. By our own rule, the glass's valence edge passes over one filled level for every 20 anions, which in oxides usually puts it 0.2 to 0.7 eV under the highest, and with nitrogen can put it further. Its conduction edge passes over up to as many empty levels that are spread over fewer than ten atoms.", "run_times": ["r²SCAN and HSE06 on the channel's crystal in our DFT code (8 atoms): 8 s on 16 vCPUs (Intel Xeon).", "melt, quench and vibrations of the glass with PET-MAD, 6 runs (96 atoms): 1,608 to 1,834 s each on 4 vCPUs (AMD EPYC).", "r²SCAN relaxation of the glass in our DFT code, 6 runs (96 atoms): 208 to 1,047 s each on 16 vCPUs (Intel Xeon).", "levels of the glass in our DFT code, once with HSE06 and twice with dielectric-dependent PBE0, 6 runs (96 atoms): 260 to 609 s each on 16 vCPUs (Intel Xeon).", "melt and quench of the insulator on the channel with PET-MAD, 10 runs (276 atoms): 628 to 2,220 s each on 16 vCPUs (AMD EPYC, Intel Xeon).", "r²SCAN relaxation of the stack in our DFT code, 10 runs (372 atoms): 329 to 568 s each on 16 vCPUs (Intel Xeon)."]}